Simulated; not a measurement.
{"formula": "BaBiBSe4", "space_group": "C2/m", "property": "orbital make-up of the electronic states", "method": {"name": "r²SCAN+rVV10, with Löwdin's projections of the states", "program": "our DFT code", "known_error": "In our tests on 61 crystals, our DFT code and VASP agreed within 0.05 eV on a centre and 1 point on a share nine times in ten, but another choice of orbitals often changes a share by 10 to 60% of itself, and typically moves a centre by 0.1 eV, or by 0.3 for an early metal's d and 0.7 for a metal's p."}, "notes": ["Our DFT code projects the states on free atoms' orbitals, made orthogonal by Löwdin's method, and our own script averages over energy, so counts and shares are approximate.", "A shell's centre is the mean energy of the middle 80% of its filled states, over all its element's atoms, and its marks are the means around their 10% and 90% points. Its count includes its share of the bonds, so a formally empty shell has one too.", "Energies are from the valence-band top, and states are counted down to −17 eV. A shell may have gaps between its marks, so its centre is a mean and needn't be a level. Weight in a distant band can pull a mark far out, and the centre too.", "The shares of the highest filled and the lowest empty state are means over any states that are degenerate with them. Those within 0.3 eV can differ, since a flatter band nearby can outweigh that state.", "The rest of the states lies in shells that aren't named, such as most elements' outer s, or in no orbital, as between the atoms. Most metals' empty p shells aren't projected on, so their neighbours' counts and shares take in part of that weight.", "The empty d shell of Ba is projected on for the shares, and not for the counts.", "The d shell of Ba is wide enough to take in part of the neighbours' states, so its weight in the filled states can be too high.", "These states are calculated without spin–orbit coupling, which would split Ba 5p, Bi 6p and Se 4p.", "The remaining notes are on the crystal's structure and ground state.", "Without spin–orbit coupling, the gap in r²SCAN+rVV10 of a compound of Pb, Bi or Po can be far wider than the real one, as it is in PbTe and Bi₂Te₃.", "With spin–orbit coupling a gap in r²SCAN+rVV10 is usually too narrow, so it needn't be nearer the real one than the gap without."], "structure": {"cell": {"a": 15.423, "b": 6.567, "c": 7.9, "beta": 101.59}, "sites": [["Ba", "4i", 0.1836, 0, 0.1859], ["Bi", "4i", 0.456, 0, 0.2437], ["B", "4i", 0.1038, 0, 0.6499], ["Se", "4i", 0.032, 0, 0.8217], ["Se", "4i", 0.3419, 0, 0.9434], ["Se", "8j", 0.1399, 0.2546, 0.5622]], "relaxed_in": "r²SCAN+rVV10", "starting_structure": "a calculated one, made by putting other elements into a structure from the Materials Project or the Crystallography Open Database and relaxing it with the learned potential PET-OMat"}, "values": {"filled_shells": {"Ba 5p": {"electrons_per_atom": 6.0, "centre_eV": -12.61, "lower_mark_eV": -13.2, "upper_mark_eV": -12.0}, "Bi 6s": {"electrons_per_atom": 1.9, "centre_eV": -10.33, "lower_mark_eV": -13.4, "upper_mark_eV": -5.4}, "Bi 6p": {"electrons_per_atom": 2.3, "centre_eV": null, "lower_mark_eV": null, "upper_mark_eV": -1.5}, "B 2p": {"electrons_per_atom": 2.3, "centre_eV": null, "lower_mark_eV": null, "upper_mark_eV": -2.0}, "Se 4p": {"electrons_per_atom": 4.6, "centre_eV": -2.12, "lower_mark_eV": -5.3, "upper_mark_eV": -0.7}}, "shares_within_0.3_eV_of_the_valence_band_top_percent": {"Se 4p": 96, "Bi 6p": 1, "Ba 5d": 1, "the rest": 2}, "shares_within_0.3_eV_of_the_conduction_band_bottom_percent": {"Bi 6p": 56, "Se 4p": 24, "B 2p": 6, "Ba 5d": 5, "the rest": 9}, "shares_of_the_highest_filled_state_percent": {"Se 4p": 98, "the rest": 1}, "shares_of_the_lowest_empty_state_percent": {"Bi 6p": 63, "Se 4p": 23, "Ba 5d": 3, "B 2p": 2, "the rest": 10}}, "ground_state": {"method": "r²SCAN+rVV10", "program": "our DFT code", "energy_above_hull_meV_per_atom": 29, "magnetic_order": "none"}, "notes_on_the_results": {"notes": ["Part of Bi 6p lies far down, among the s bands, which pull its lower mark down to −9.6 eV, and can pull its centre too, which comes out at −3.22 eV, so neither is given as a value.", "Part of B 2p lies far down, among the s bands, which pull its lower mark down to −13.1 eV, and can pull its centre too, which comes out at −5.82 eV, so neither is given as a value.", "The highest energy at which Ba 5p holds most of the states is −12.48 eV, with no empty range between that and the next filled states."]}, "run_times": {"this_property": ["Our DFT code, r²SCAN+rVV10 single point with density of states, 2 runs (14 atoms, 4×4×4 k-mesh, 567-point k-mesh for the density of states): 51 to 65 s each on 16 vCPUs (AMD EPYC).", "Of these, the runs added for the analysis of the shells (methods run: r²SCAN+rVV10) used 14 vCPU-minutes.", "Of these, the runs added for the analysis of the band edges (methods run: r²SCAN+rVV10) used 17 vCPU-minutes.", "A calculation may also rest on runs that weren't added for it."]}}